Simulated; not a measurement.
{"formula": "BaMg2Ti2O7", "space_group": "Imm2", "property": "effective masses", "method": {"name": "r²SCAN without spin–orbit coupling or phonons, as the bare bands' conductivity masses, averaged over each edge's carriers at 300 K", "program": "The DFT code and BoltzTraP2 26.3.1", "known_error": "In our tests against HSE06 with spin–orbit coupling, r²SCAN's mean masses were 8% off for the electrons of 12 semiconductors and 13% off for the holes of nine, which were mostly too light."}, "notes": ["A carrier's mass is the harmonic mean over directions.", "The distance to the next band is the least at one k-point, among the states within 0.1 eV of the edge.", "Values are capped at 50 mₑ. A heavier mass is only rough, and the interpolation's noise can make it far too light.", "Coordinates of k are in the reciprocal axes of the conventional cell.", "The remaining notes are on the crystal's structure and ground state.", "The gap in r²SCAN is typically 20 to 30% too narrow, by our tests."], "caution": "Some of these results are doubtful; see the notes after them.", "structure": {"cell": {"a": 3.991, "b": 16.661, "c": 4.143}, "sites": [["Ba", "2a", 0, 0, 0], ["Mg", "4d", 0, 0.25, 0.4732], ["Ti", "4d", 0, 0.3839, 0.0185], ["O", "2b", 0, 0.5, 0.9703], ["O", "4d", 0, 0.1206, 0.473], ["O", "4d", 0, 0.2671, 0.9686], ["O", "4d", 0, 0.3793, 0.4537]], "relaxed_in": "r²SCAN", "starting_structure": "a calculated one from the Alexandria database"}, "values": {"electron_mass_mₑ": 2.4, "electron_masses_by_direction_mₑ": {"along a": 0.92, "along c": 11, "along b": 19}, "electron_density_of_states_mass_mₑ": 4.3, "effective_density_of_conduction_states_at_300_K_per_cm3": 2.2e+20, "conduction_bottom_at": "zone-boundary point k = (0, 1, 0)", "distance_to_the_next_conduction_band_eV": 0.25, "hole_mass_mₑ": 1.8, "hole_masses_by_direction_mₑ": {"along c": 1.1, "along a": 1.4, "along b": "over 50"}, "hole_density_of_states_mass_mₑ": 4.3, "effective_density_of_valence_states_at_300_K_per_cm3": 2.2e+20, "valence_top_at": "zone-boundary point k = (0.5, 0, 0.5)", "distance_to_the_next_valence_band_eV": 0.0}, "ground_state": {"method": "r²SCAN", "program": "dft", "energy_above_hull_meV_per_atom": 28, "magnetic_order": "none"}, "notes_on_the_results": {"notes": ["Holes, whose edge lies at the zone-boundary point k = (0.5, 0, 0.5): 1.11 mₑ along c, 1.37 along a and 3400 along b, with a harmonic mean of 1.84. Their density-of-states mass, with all bands and valleys, is 4.31 mₑ. At the edge's own wavevector, the next band lies 0.02 eV lower. Among the states within 0.1 eV of the edge, that vertical distance falls to zero.", "HSE06 puts the valence top at zone-boundary point k = (0.5, 0.5, 0.5), so the holes' masses may differ from these."]}, "run_times": {"this_property": ["r²SCAN single point with band energies, 2 runs (12 atoms, 64 k-points): 7 s (bands at 1 k-point) and 23 s (bands at 73 k-points) on 4 vCPUs (AMD EPYC).", "r²SCAN single point with band energies, 4 runs (12 atoms, 64 k-points): from 18 s (bands at 250 k-points) to 22 s (bands at 320 k-points) on 16 vCPUs (AMD EPYC), summing to 79 s.", "BoltzTraP2, band interpolation and Boltzmann transport (12 atoms, 6 bands, 567 irreducible k-points): 6 s on 4 vCPUs (AMD EPYC).", "Together these used 23 vCPU-minutes."]}}